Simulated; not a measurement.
{"formula": "Ru2SbAs3", "space_group": "Pm", "property": "electric field gradients and quadrupole couplings", "method": {"name": "r²SCAN", "program": "dft", "known_error": "In our tests on 74 crystals, 83 quadrupole couplings of various elements lay typically 10% from the measured ones, and within 25% four times in five, though small ones can be far off."}, "notes": ["The gradients are for atoms at rest. Vzz is the tensor's principal value of largest size. A coupling is the size of eQVzz/h, for the isotope's tabulated quadrupole moment Q (Stone, IAEA, INDC(NDS)-0833, 2021). A site's number counts its element's sites in the structure's order.", "Spin–orbit coupling is left out, which can move the gradients at and beside Sb. In our tests it moved some heavy elements' by next to nothing, and Bi's in Bi₂Se₃ by over half."], "caution": "Some of these results are doubtful; see the notes after them.", "values": {"sites": {"Ru1": {"Vzz_1e21_V_per_m2": 16.9, "asymmetry": 0.99, "isotope": "101Ru", "quadrupole_coupling_size_MHz": 187, "highest_NQR_line_MHz": 49.6}, "Ru2": {"Vzz_1e21_V_per_m2": 12.9, "asymmetry": 0.58, "isotope": "101Ru", "quadrupole_coupling_size_MHz": 143, "highest_NQR_line_MHz": 40.6}, "Sb": {"Vzz_1e21_V_per_m2": -27.5, "asymmetry": 0.76, "isotope": "121Sb", "quadrupole_coupling_size_MHz": 362, "highest_NQR_line_MHz": 99.4}, "As1": {"Vzz_1e21_V_per_m2": -16.7, "asymmetry": 0.59, "Vzz_axis": "at 14° to its shortest bond (to Ru)", "isotope": "75As", "quadrupole_coupling_size_MHz": 125, "highest_NQR_line_MHz": 66.3}, "As2": {"Vzz_1e21_V_per_m2": -17.7, "asymmetry": 0.4, "Vzz_axis": "at 46° to its shortest bond (to Ru)", "isotope": "75As", "quadrupole_coupling_size_MHz": 133, "highest_NQR_line_MHz": 68.5}, "As3": {"Vzz_1e21_V_per_m2": -17.7, "asymmetry": 0.49, "Vzz_axis": "at 18° to its shortest bond (to Ru)", "isotope": "75As", "quadrupole_coupling_size_MHz": 133, "highest_NQR_line_MHz": 69.3}}}, "structure": {"cell": {"a": 5.574, "b": 3.062, "c": 6.343, "beta": 91.31}, "sites": [["Ru", "1a", 0, 0, 0], ["Ru", "1b", 0.4808, 0.5, 0.5174], ["Sb", "1a", 0.8241, 0, 0.3741], ["As", "1a", 0.1773, 0, 0.6515], ["As", "1b", 0.3205, 0.5, 0.1421], ["As", "1b", 0.6666, 0.5, 0.8766]], "relaxed_in": "r²SCAN", "starting_structure": "a calculated one from the Open Quantum Materials Database"}, "ground_state": {"method": "r²SCAN", "program": "dft", "energy_above_hull_meV_per_atom": 41, "magnetic_order": "none"}, "notes_on_the_results": {"notes": ["By Löwdin's projections, As1's p orbital along the axis of Vzz holds 1.27 electrons, and the two across it 1.06 each on average; As2's p orbital along the axis of Vzz holds 1.27 electrons, and the two across it 1.03 each on average; As3's p orbital along the axis of Vzz holds 1.26 electrons, and the two across it 1.03 each on average. These counts move charge from anions to cations, so they compare only between sites with like neighbours, and to about 0.03 electron. In our tests such counts followed large changes of a gradient, but not always those of about 10%.", "Where the asymmetry is near 1, Vzz's sign and axis say little.", "The remaining notes are on the crystal's structure and ground state.", "In r²SCAN, a gap as narrow as this crystal's is often half the real one, or less."]}, "run_times": {"this_property": ["r²SCAN single point with electric field gradients (6 atoms, 336 k-points): 16 s on 4 vCPUs (AMD EPYC).", "r²SCAN single point (6 atoms, 336 k-points): 23 s on 4 vCPUs (AMD EPYC).", "Together these used 2.6 vCPU-minutes."]}}